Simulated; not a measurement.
{"formula": "Pd2Pt5B2", "space_group": "P-1", "property": "optical response and colour of a metal", "method": {"name": "r²SCAN", "program": "dft", "known_error": "In our tests on 21 metals, its reflectance near 633 nm missed the measured one by 4 percentage points in the median, but by 19 to 28 in copper, TiN and AuAl₂, and in an earlier test by 38 in VN."}, "notes": ["The spectrum is that of independent particles, without local fields or spin–orbit coupling. The free electrons' damping isn't calculated, but taken as 0.1 eV. The transitions between bands are smeared by 0.1 eV, and their lifetimes, which would smooth peaks and dips, are left out.", "A reflectance is a flat surface's at normal incidence, and the colour is that of its mirror reflection in daylight. They and ε are means over polarisations. The film is free-standing and has that mean ε, and the sunlight is AM1.5G. The sphere is far smaller than the wavelength, and a value for a range is a mean over photon energy.", "The lowest plasmon is taken as the first energy at which ε₁ rises through zero with an ε₂ under 2, or under 5 if that zero is sharp. The strongest peak of energy loss can lie far higher. Over 8 eV ε₁ often grazes zero, so the plasmon can be many eV wide, and another zero could have counted. Its energy hasn't been tested against measurement."], "values": {"unscreened_plasma_energy_of_free_electrons_eV": 5.44, "least_unscreened_plasma_energy_over_polarisations_eV": 4.98, "polarisation_of_plasmon_and_onset": "in the direction in which the crystal conducts best", "lowest_plasmon_eV": 22.35, "interband_onset_eV": null, "reflectance_percent": {"450 nm": 52, "550 nm": 60, "633 nm": 65, "650 nm": 66}, "permittivity_at_633_nm": {"ε1": -9.4, "ε2": 17}, "interband_ε2": {"0.5 eV": 111, "0.75 eV": 54, "1 eV": 36, "1.25 eV": 27, "1.5 eV": 22, "2 eV": 16, "3 eV": 10, "5 eV": 7.9}, "plasmonic_quality_−ε1/ε2_at_633_nm": 0.57, "colour_CIELAB": {"L*": 82, "a*": 1, "b*": 8, "C*": 8}, "sunlight_absorbed_by_an_opaque_piece_percent": 32, "daylight_through_a_10_nm_film_percent": 28, "width_of_hyperbolic_range_eV": 0.0, "absorption_of_a_small_sphere_in_water_um2_per_um3": {"400 to 700 nm": 20, "700 to 1350 nm": 3.9}, "mean_interband_ε2_from_800_to_2500_nm": 43}, "structure": {"cell": {"a": 4.207, "b": 5.552, "c": 5.576, "alpha": 82, "beta": 83.55, "gamma": 82.94}, "sites": [["Pd", "2i", 0.1699, 0.6965, 0.4141], ["Pt", "1a", 0, 0, 0], ["Pt", "2i", 0.2737, 0.4438, 0.8714], ["Pt", "2i", 0.4061, 0.163, 0.2957], ["B", "2i", 0.3036, 0.1637, 0.6757]], "relaxed_in": "r²SCAN", "starting_structure": "a calculated one from the Alexandria database"}, "ground_state": {"method": "r²SCAN", "program": "dft", "energy_above_hull_meV_per_atom": 25, "magnetic_order": "none"}, "notes_on_the_results": {"notes": ["The free electrons' plasma energy is 5.44 eV (5.9 at 29° from c, 5.4 at 18° from a and 5.0 at 29° from b). The plasmon is given for light polarised in the direction in which the crystal conducts best. That polarisation's ε₁ first rises through zero at 3.39 eV, but with an ε₂ of 8.5 that is too damped to count as a plasmon. The lowest zero that is sharp, or has little loss, is the plasmon at 22.35 eV.", "For light polarised in the direction in which the crystal conducts best, the ε₂ of the transitions between bands is already over 1 at 0.3 eV, the lowest energy that is looked at, so no onset is given. A clear window, in which it stays under 1 just above the plasmon, is looked for only where the plasmon lies under 5 eV.", "At 633 nm, depending on the polarisation, the reflectance runs from 61 to 69%, a contrast of 8 points.", "The absorption of a small sphere of it in water has no strong, clear peak between 0.5 and 5 eV, but rises to 58 μm² per μm³ by 5 eV. The sphere's plasmon needs ε₁ near −3.5 and a small ε₂.", "From 3.28 eV to 5.91 eV, ε₁ is negative for one polarisation and positive for another, and that is the widest of several such stretches. But to count as hyperbolic it has to be larger in size than ε₂ in both, and no such range is 0.05 eV wide. Within that stretch it comes nearest at 3.92 eV, where ε is −1.5 + 9.1i at 36° from a and 1.2 + 9.3i at 34° from b."]}, "run_times": {"this_property": ["r²SCAN single point with independent-particle optics (9 atoms, 480 k-points, 120-point k-mesh for the optics, 142 bands, k·p interpolation between the k-points): 55 s on 16 vCPUs (AMD EPYC)."]}}